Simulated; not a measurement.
{"formula": "K2Au2UTe4", "space_group": "C2/m", "property": "magnetic ground state among collinear orders", "method": {"name": "r²SCAN+rVV10", "program": "dft", "known_error": "On compounds of Ce, Yb and the actinides in our tests, it told rightly whether a magnet has a net moment or is an antiferromagnet in 29 of 41, and gave moments to 30 of 43 that have no magnetic order. Its competing phases and elements may have used any of our builds. Put on one zero, their energies agreed within 0.13 meV per atom in nine of ten, but about one magnetic run in fifty ended in another state."}, "notes": ["The moments are spins alone, and a site's is that within a sphere whose radius is about 0.4 of its atom's shortest bond.", "A label such as Te1 counts that element's sites, in the structure's order.", "The values with spin–orbit coupling rest on a further run, with no atom moved and the spins started along c. All the others leave it out. A small change in an actinide's spin doesn't show that the coupling matters little.", "A partly filled 5f shell has several states in r²SCAN, and a calculation can end in one that is up to 0.1 eV per atom above the lowest, with another gap and another ranking of the magnetic orders.", "The moments on uranium are the spins alone, without the orbital moment, which opposes the spin and is usually as large or larger. The real moments on uranium, and their order, may be quite different, or they may vanish.", "The ground state's band edges weren't searched for again with spin–orbit coupling, so its gap with that may be too wide. The ground state's two gaps alone don't show whether spin–orbit coupling has inverted the bands.", "Without spin–orbit coupling, a narrow gap in r²SCAN+rVV10 of a compound of Sb, Te, Hg or Tl can be too wide as well as too narrow."], "caution": "Some of these results are doubtful; see the notes after them.", "structure": {"cell": {"a": 15.878, "b": 4.432, "c": 8.414, "beta": 110.15}, "sites": [["K", "4i", 0.1326, 0, 0.5794], ["Au", "4i", 0.3214, 0, 0.0062], ["U", "2a", 0, 0, 0], ["Te", "4i", 0.2002, 0, 0.207], ["Te", "4i", 0.4888, 0, 0.2503]], "relaxed_in": "r²SCAN+rVV10", "starting_structure": "a calculated one from the Alexandria database"}, "values": {"magnetic_order": "antiferromagnetic", "kind_of_order_is_decided_in_this_method": true, "net_moment_μB_per_formula_unit": 0.0, "site_moments_μB": {"U": [2.23, -2.23], "Te1": [0.04, -0.04], "Te2": [0.04, -0.04]}, "with_spin_orbit": {"sizes_of_spin_moments_μB": {"U": 2.07}}, "without_it_on_the_same_k_points": {"sizes_of_spin_moments_μB": {"U": 2.2}}, "list_of_orders": [{"order": "the ground state's order (spins opposed in none of the U–U pairs at 4.43 Å, all at 8.24 Å and all at 8.41 Å)", "energy_meV_per_magnetic_atom": -7.0}, {"order": "spins opposed in half of the U–U pairs at 4.43 Å, 3/4 at 8.24 Å and half at 8.41 Å", "energy_meV_per_magnetic_atom": -2.0}, {"order": "spins opposed in none of the U–U pairs at 4.43 Å, none at 8.24 Å and all at 8.41 Å", "energy_meV_per_magnetic_atom": -1.0}, {"order": "parallel spins", "energy_meV_per_magnetic_atom": 0}, {"order": "spins opposed in all of the U–U pairs at 4.43 Å, half at 8.24 Å and all at 8.41 Å", "energy_meV_per_magnetic_atom": 4.9}]}, "ground_state": {"method": "r²SCAN+rVV10", "program": "dft", "energy_above_hull_meV_per_atom": 25}, "notes_on_the_results": {"notes": ["By their coarse meshes of k-points, the list's energies can be several meV off.", "Spins are parallel out to 4.43 Å, and opposed in all of the U–U pairs at 8.24 Å and in all at 8.41 Å.", "This is the lowest state found from eight collinear starts. The list's distances and energies, per U, are from rougher runs with fewer k-points, on the structure relaxed from parallel spins. With the full k-points, and relaxed only where that promised a gain, this state lies 7.3 meV per U below parallel spins. Relaxing this order promised next to no gain, so its structure is the one to which the parallel start relaxed. The list leaves out further states, from +5.0 up."]}}